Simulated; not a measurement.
{"formula": "Sc4Rh2PdZn", "space_group": "R-3m", "property": "relaxed structure and formation energy", "method": {"name": "r²SCAN", "program": "dft", "known_error": "On alloys and other crystals with few anions or none in our tests, it missed measured formation enthalpies by 0.05 eV per atom and volumes by 1.5% on average. Its competing phases and elements may have used any of our builds. Put on one zero, their energies agreed within 0.13 meV per atom in nine of ten, but about one magnetic run in fifty ended in another state."}, "notes": ["A learned potential took the relaxation's first steps, and DFT finished it. No distortion of lower symmetry was looked for, except any that an order of spins or orbitals brings, so the crystal may be unstable against one.", "The hull is built from a list of measured and predicted phases of these elements, in the same method. Most of those were relaxed by a learned potential and then loosely by DFT, which in a few left the potential's cell as it was.", "In our tests the cohesive energies of 22 transition metals missed by 0.4 eV per atom on average, and a compound carries its elements' errors in proportion.", "The states at the Fermi level are averaged over about 0.1 eV.", "A label such as Sc1 counts that element's sites, in the structure's order.", "Our list of phases has no other structure of this formula, so none was compared."], "structure": {"cell": {"a": 4.603, "c": 22.659}, "sites": [["Sc", "6c", 0, 0, 0.1241], ["Sc", "6c", 0, 0, 0.3744], ["Rh", "6c", 0, 0, 0.2497], ["Pd", "3a", 0, 0, 0], ["Zn", "3b", 0, 0, 0.5]], "relaxed_in": "r²SCAN", "before_relaxation": {"source": "a calculated one from the Alexandria database", "space_group": "R-3m", "cell": {"a": 4.632, "c": 22.751}, "sites": [["Sc", "6c", 0, 0, 0.1241], ["Sc", "6c", 0, 0, 0.3743], ["Rh", "6c", 0, 0, 0.2497], ["Pd", "3a", 0, 0, 0], ["Zn", "3b", 0, 0, 0.5]]}}, "values": {"formation_energy_eV_per_atom": -0.839, "energy_above_hull_meV_per_atom": 29, "cohesive_energy_eV_per_atom": 4.91, "band_gap_eV": 0.0, "states_at_fermi_level_per_eV_per_atom": 0.55, "unenhanced_sommerfeld_coefficient_mJ_per_K2_per_mol_of_atoms": 1.29, "density_g_per_cm3": 6.68, "volume_Å3_per_atom": 17.33, "magnetic_order": "none", "dimensions_of_bonding": 3, "is_polar": false, "nearest_neighbours_Å": {"Sc–Pd": 2.81, "Sc–Rh": 2.81, "Sc–Zn": 2.83}, "neighbours": {"Sc1": "4 Rh (3 at 2.81 and 1 at 2.85 Å), 1 Pd at 2.81 Å, 3 Zn at 2.83 Å and 6 Sc (3 at 3.26 and 3 at 3.28 Å)", "Sc2": "3 Pd at 2.82 Å, 4 Rh at 2.83 Å, 1 Zn at 2.85 Å and 6 Sc (3 at 3.25 and 3 at 3.26 Å)", "Rh": "8 Sc (3 at 2.81, 4 at 2.83 and 1 at 2.85 Å), 3 Zn at 3.26 Å and 3 Pd at 3.26 Å", "Pd": "8 Sc (2 at 2.81 and 6 at 2.82 Å) and 6 Rh at 3.26 Å", "Zn": "8 Sc (6 at 2.83 and 2 at 2.85 Å) and 6 Rh at 3.26 Å"}, "lowest_mixture_of_other_formulas": [{"formula": "ScRh", "space_group": "Pm-3m", "share_of_atoms": 0.5, "formation_energy_eV_per_atom": -1.075, "structure_is_from": "the Materials Project"}, {"formula": "Sc2PdZn", "space_group": "P4/mmm", "share_of_atoms": 0.5, "formation_energy_eV_per_atom": -0.663, "structure_is_from": "OQMD"}], "energy_above_that_mixture_meV_per_atom": 29}, "notes_on_the_results": {"notes": ["The formation energy is relative to hcp Sc (ferromagnetic in r²SCAN, unlike the real metal; the moments lower that metal by about 40 meV per Sc atom), fcc Rh, fcc Pd (ferromagnetic in r²SCAN, unlike the real metal; the moments lower that metal by about 10 meV per Pd atom) and hcp Zn.", "No lower state came from starting with parallel or opposed spins."]}, "run_times": {"relaxation_and_ground_state": ["The learned potential PET-MAD, first guess at the structure, which DFT may not use (8 atoms): 10 s on 4 vCPUs (Intel Xeon).", "r²SCAN single point, 9 runs: from 7 s (8 atoms, 256 k-points, light settings) to 30 s (16 atoms, 128 k-points, spin-polarised, light settings) on 4 vCPUs (AMD EPYC), summing to 2.3 min.", "r²SCAN single point, 2 runs (16 atoms, 128 k-points, spin-polarised, light settings): 15 to 19 s each on 16 vCPUs (AMD EPYC).", "r²SCAN relaxation (8 atoms, 256 k-points, 4 steps): 14 s on 4 vCPUs (AMD EPYC).", "r²SCAN single point with band energies (8 atoms, 392 k-points, bands at 154 k-points): 17 s on 4 vCPUs (AMD EPYC).", "Together these used 21 vCPU-minutes."]}}